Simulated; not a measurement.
{"formula": "ScCm2TaO7", "space_group": "Imma", "property": "relaxed structure and formation energy", "method": {"name": "r²SCAN", "program": "dft", "known_error": "On compounds of Pa to Cm in our tests, with or without rVV10, it missed over 50 measured formation enthalpies by 0.07 to 0.08 eV per atom and 147 volumes by 2.2% on average."}, "notes": ["DFT took every step of the relaxation. No distortion of lower symmetry was looked for, except any that an order of spins or orbitals brings, so the crystal may be unstable against one.", "The values with spin–orbit coupling rest on a further run, with no atom moved and the spins started along c. All the others leave it out. With Pa to Cm we haven't tested the coupling's effect on the formation energy against measurement, and it can differ much between functionals and between programs.", "The hull is built from a list of measured and predicted phases of these elements, in the same method. Most of those were relaxed by a learned potential and then loosely by DFT, which in a few left the potential's cell as it was.", "In our tests the cohesive energies of 22 transition metals missed by 0.4 eV per atom on average, and a compound carries its elements' errors in proportion.", "In our tests the cohesive energies of Th to Cm missed by up to 1 eV per atom.", "The density takes Cm's mass number as 247.", "A label such as Cm1 counts that element's sites, in the structure's order.", "Our list of phases has no other structure of this formula, so none was compared.", "Nearly all the compounds of Cm from which the hull is built are copies of like elements' compounds, so a missing competing phase is likelier than usual.", "Curium has no stable isotope, so this crystal is radioactive.", "In a wide-gap oxide of Ti, V, Nb, Ta, Mo or W, the gap in r²SCAN is typically 0 to 15% below the measured edge of absorption, by our tests.", "With spin–orbit coupling a gap in r²SCAN is usually too narrow, so it needn't be nearer the real one than the gap without.", "r²SCAN can choose the wrong magnetic order, or give one to a crystal that really has none."], "values": {"formation_energy_eV_per_atom": -3.541, "energy_above_hull_meV_per_atom": 11, "cohesive_energy_eV_per_atom": 7.13, "band_gap_eV": 3.02, "gap_is_direct": false, "least_direct_gap_eV": 3.14, "density_g_per_cm3": 9.45, "volume_Å3_per_atom": 13.29, "magnetic_order": "antiferromagnetic", "kind_of_order_is_decided_in_this_method": true, "net_moment_μB_per_formula_unit": 0.0, "formation_energy_with_spin_orbit_eV_per_atom": -3.525, "band_gap_with_spin_orbit_eV": 2.67, "dimensions_of_bonding": 3, "is_polar": false, "nearest_neighbours_Å": {"Ta–O": 1.98, "Sc–O": 2.1, "Cm–O": 2.25}, "neighbours": {"Sc": "6 O (2 at 2.10 and 4 at 2.13 Å) [ScO₆ octahedron, angles 81 to 99°]", "Cm1": "8 O (2 at 2.31, 2 at 2.49 and 4 at 2.61 Å) [distorted CmO₈ cube]", "Cm2": "8 O (2 at 2.25, 4 at 2.54 and 2 at 2.69 Å, the nearest two 180° apart)", "Ta": "6 O (4 at 1.98 and 2 at 2.00 Å) [TaO₆ octahedron, angles 84 to 96°]", "O1": "2 Sc at 2.10 Å (123° apart) and 2 Cm at 2.49 Å", "O2": "2 Ta at 2.00 Å (140° apart) and 2 Cm at 2.69 Å", "O3": "4 Cm (2 at 2.25 and 2 at 2.31 Å)", "O4": "1 Ta at 1.98 Å, 1 Sc at 2.13 Å (Ta–O–Sc 130°) and 2 Cm at 2.54 and 2.61 Å"}, "shortest_distances_of_other_pairs_Å": {"Sc–Sc": 3.7, "Cm–Cm": 3.7, "Cm–Ta": 3.7, "Sc–Cm": 3.72, "Sc–Ta": 3.72, "Ta–Ta": 3.75}, "lowest_mixture_of_other_formulas": [{"formula": "Cm3TaO7", "space_group": "C222_1", "share_of_atoms": 0.5, "formation_energy_eV_per_atom": -3.484, "structure_is_by_analogy": true}, {"formula": "CmTaO4", "space_group": "P2/c", "share_of_atoms": 0.273, "formation_energy_eV_per_atom": -3.421, "structure_is_by_analogy": true}, {"formula": "Sc2O3", "space_group": "Ia-3", "share_of_atoms": 0.227, "formation_energy_eV_per_atom": -3.857, "structure_is_from": "the Materials Project"}], "energy_above_that_mixture_meV_per_atom": 11}, "structure": {"cell": {"a": 7.402, "b": 7.503, "c": 10.527}, "sites": [["Sc", "4c", 0.25, 0.25, 0.25], ["Cm", "4a", 0, 0, 0], ["Cm", "4d", 0.25, 0.25, 0.75], ["Ta", "4b", 0, 0, 0.5], ["O", "4e", 0, 0.25, 0.1554], ["O", "4e", 0, 0.25, 0.5646], ["O", "4e", 0, 0.25, 0.8717], ["O", "16j", 0.1967, 0.034, 0.3752]], "relaxed_in": "r²SCAN", "before_relaxation": {"source": "a guess, made by putting other elements into another crystal's structure, with its cell estimated from like compounds, by learned potentials and a fit to DFT's volumes", "space_group": "Imma", "cell": {"a": 7.392, "b": 7.497, "c": 10.522}, "sites": [["Sc", "4c", 0.25, 0.25, 0.25], ["Cm", "4a", 0, 0, 0], ["Cm", "4d", 0.25, 0.25, 0.75], ["Ta", "4b", 0, 0, 0.5], ["O", "4e", 0, 0.25, 0.1527], ["O", "4e", 0, 0.25, 0.5665], ["O", "4e", 0, 0.25, 0.8717], ["O", "16j", 0.1985, 0.0327, 0.3747]]}}, "notes_on_the_results": {"notes": ["Through its 6 O, Sc shares edges with 6 Cm, and corners with 2 Sc (Sc–O–Sc 123°) and 4 Ta. Through its 8 O, Cm1 shares edges with 4 Sc, 6 Cm and 2 Ta. Through its 8 O, Cm2 shares edges with 2 Sc, 6 Cm and 4 Ta. Through its 6 O, Ta shares edges with 6 Cm, and corners with 4 Sc and 2 Ta (Ta–O–Ta 140°).", "The formation energy is relative to hcp Sc (ferromagnetic in r²SCAN, unlike the real metal; the moments lower that metal by about 40 meV per Sc atom), antiferromagnetic distorted double hcp Cm, bcc Ta and O₂ molecules.", "The relaxed crystal is itself among the listed phases, one built by analogy with a form of Sm₂ScTaO₇.", "The band gap is indirect, from a point near k = (0.4, 0.6, 0.2) to Γ. The least direct gap lies at the zone-boundary point k = (0.5, 0.5, 0). Here k is in the reciprocal axes of the conventional cell."]}, "run_times": {"relaxation_and_ground_state": ["r²SCAN single point, 6 runs (22 atoms, spin-polarised): from 37 s (3×3×3 k-mesh, light settings) to 67 s (32 k-points, light settings) on 4 vCPUs (Intel Xeon), summing to 5.0 min.", "r²SCAN single point, 10 runs (spin-polarised): from 12 s (22 atoms, 3×3×3 k-mesh, light settings) to 65 s (22 atoms, 5×5×5 k-mesh) on 16 vCPUs (Intel Xeon), summing to 6.7 min.", "r²SCAN relaxation (22 atoms, 3×3×3 k-mesh, spin-polarised, 5 steps): 71 s on 16 vCPUs (Intel Xeon).", "r²SCAN single point with band energies, 3 runs (22 atoms, spin-polarised): from 22 s (3×3×3 k-mesh, bands at 16 k-points) to 2.5 min (5×5×5 k-mesh, bands at 132 k-points) on 16 vCPUs (Intel Xeon), summing to 4.3 min.", "r²SCAN+SOC single point with band energies, 2 runs (22 atoms, 3×3×3 k-mesh): 2.7 min (bands at 16 k-points) and 15 min (with a search for the band edges over many further k-points) on 16 vCPUs (Intel Xeon).", "Together these used 8.3 vCPU-hours."]}}